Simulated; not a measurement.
{"formula": "Mo2FeNi6", "space_group": "C2/m", "property": "magnetocrystalline anisotropy and orbital moments", "method": {"name": "r²SCAN with spin–orbit coupling, in the projected form, by second variation, summed by tetrahedra", "program": "dft", "known_error": "On 20 ferromagnetic metals in our tests, given their measured structures and orders, it had the measured easy direction for 16 and the anisotropy constant within a factor of two for 10, but another order can reverse its sign. r²SCAN has no unique form for spins that can tilt. On 60 random magnets with small cells, in the DFT code but with smearing, older PAW data and coarser k-meshes, the spin–orbit part in its multicollinear form, which we trust less, differed from the projected form's by a median of 21%, and had the other sign for 6. In the projected form, second variation came within 10% of self-consistent runs for 56 of the 58 of those that had both."}, "notes": ["The anisotropy is for 0 K, and includes the dipolar energy. We haven't tested the orbital moments against measurements.", "An element's sites are numbered as they come in the structure.", "The remaining notes are on the crystal's structure and ground state.", "r²SCAN puts the magnetic metals Cr, Fe and Co too low in energy beside many of their compounds, so one that has been made can seem unstable, most of all where that element is among its competing phases.", "r²SCAN can give a metal moments that are too large, or that the real one lacks, and can choose the wrong order."], "caution": "Some of these results are doubtful; see the notes after them.", "structure": {"cell": {"a": 10.81, "b": 3.599, "c": 5.68, "beta": 108.52}, "sites": [["Mo", "4i", 0.4395, 0, 0.6702], ["Fe", "2a", 0, 0, 0], ["Ni", "4i", 0.1119, 0, 0.6695], ["Ni", "4i", 0.2236, 0, 0.3304], ["Ni", "4i", 0.3322, 0, 0.0021]], "relaxed_in": "r²SCAN", "starting_structure": "a calculated one from the Alexandria database"}, "values": {"anisotropy_constant_MJ_per_m3": 0.046, "anisotropy_energy_meV_per_magnetic_atom": 0.03, "easy_axis": "b", "hard_axis": "[1 0 0.95]", "direction_is_clear_of_the_k_point_error": true, "orbital_moments_μB": {"spins along b": {"Mo": 0.006, "Fe": 0.046, "Ni1": 0.011, "Ni2": 0.008, "Ni3": 0.009}, "spins along [−0.11 0 1]": {"Mo": 0.003, "Fe": 0.045, "Ni1": 0.01, "Ni2": 0.008, "Ni3": 0.008}}}, "ground_state": {"method": "r²SCAN", "program": "dft", "energy_above_hull_meV_per_atom": 143, "magnetic_order": "antiferromagnetic"}, "notes_on_the_results": {"notes": ["In the calculated order, spins are parallel out to 3.60 Å, and opposed in all of the Fe–Fe pairs at 5.68 Å and in none at 5.70 Å. The real crystal's pattern can be another.", "Spin–orbit coupling is added to the collinear state by second variation. In r²SCAN the spin moments within atomic spheres are Mo ±0.20, Fe ±2.48, Ni1 ±0.14, Ni2 ±0.12, Ni3 ±0.11 μB.", "The easiest direction is b. Spins along [−0.11 0 1] cost 0.0300 meV per magnetic atom more, and along [1 0 0.95], the hardest, 0.1513. The barrier between the first two is K = 0.046 MJ/m³, to within about 0.012 from the k-points and how they are summed.", "In meV per magnetic atom, the energy along [−0.11 0 1] less that along b is made of +0.0094 from spin–orbit coupling in second variation with smearing, −0.0043 from removing the smearing and +0.0249 from the dipolar fields between the atoms (without a sample's shape). Half the change in each element's spin–orbit energy is Mo −0.0576, Fe −0.0429, Ni +0.1048. That splits what two elements cause together equally between them, and would add up to the first part if second order were exact.", "Orbital moments are means over a site's atoms, projected on orthogonalised (Löwdin) atomic orbitals, in second variation, and positive where parallel to the atom's spin.", "The elements' parts nearly cancel, so second variation may be far off a self-consistent result.", "The dipolar part is summed over the spin density of the run without spin–orbit coupling. It leaves out each atom's field on itself, taking an atom to be all the points that lie nearest to it. With touching spheres as the atoms, it would be +0.0248 meV per magnetic atom, in place of +0.0249.", "In its projected form, r²SCAN sees the spin density only along the direction that is being tested, so a tilt of the spins away from that direction has no exchange field.", "The finest k-mesh has 1,800 points. The directions' energies are summed on it by tetrahedra, which have no smearing but converge more slowly with the k-mesh. The density, the spin and orbital moments and the elements' shares have a Gaussian smearing of 0.1 eV. The PAW data and the cutoff, of 561 eV, are the defaults of the DFT code."]}, "run_times": {"this_property": ["r²SCAN single point (18 atoms, 225 k-points, spin-polarised): 50 s on 8 vCPUs (Intel Xeon).", "NumPy and SciPy, dipolar sum over the spin density: 8 s on 8 vCPUs (Intel Xeon).", "r²SCAN single point with force-theorem magnetic anisotropy, continued from the converged state (18 atoms, 225 k-points, 1,800-point k-mesh for the non-self-consistent bands, spin-polarised): 17 min on 8 vCPUs (Intel Xeon).", "Together these used 2.4 vCPU-hours."]}}